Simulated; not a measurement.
{"formula": "Ag3RuI2F6", "space_group": "C2/m", "property": "refractive index and optical absorption", "method": {"name": "r²SCAN by independent particles, moved to HSE06's gap, without excitons, local fields, phonons or spin–orbit coupling", "program": "dft", "known_error": "We have no test on magnets, and in our tests on 54 other crystals with direct gaps over 1.2 eV, it missed the refractive index measured below the gap by 3% on average."}, "notes": ["Spin–orbit coupling, which is left out, may change the gap and this spectrum.", "The onsets share the error of HSE06's gap. In our one test on a magnet of a 4d or 5d metal HSE06's gap was about 2 eV wider than the measured one, and in 44 magnetic insulators of 3d metals it missed by 0.7 eV on average.", "The remaining notes are on the crystal's structure and ground state.", "The magnetic orders were compared without spin–orbit coupling, which is strong on Ru, and can change which is lowest.", "r²SCAN can choose the wrong magnetic order, or give one to a crystal that really has none."], "caution": "Some of these results are doubtful; see the notes after them.", "values": {"refractive_index_at_long_wavelengths": 2.32, "electronic_permittivity": 5.39, "refractive_index_at_589_nm": 2.0, "refractive_index_at_589_nm_by_polarisation": {"at 30° from a": 1.9, "along b": 1.92, "at 31° from c": 2.18}, "birefringence_at_long_wavelengths": 0.253, "birefringence_at_589_nm": 0.288, "abbe_number": null, "onset_of_direct_absorption_at_1_per_μm_eV": 0.93, "onset_above_band_gap_eV": 0.06, "onset_of_direct_absorption_at_10_per_μm_eV": 1.26, "direct_absorption_at_589_nm_per_μm": 5.3, "efficiency_of_an_ideal_solar_cell_0.5_μm_thick_by_direct_absorption_percent": 27.1}, "structure": {"cell": {"a": 13.826, "b": 7.196, "c": 4.909, "beta": 91.54}, "sites": [["Ag", "2a", 0, 0, 0], ["Ag", "4f", 0.25, 0.25, 0.5], ["Ru", "2d", 0, 0.5, 0.5], ["I", "4i", 0.1915, 0, 0.1189], ["F", "4i", 0.3868, 0, 0.7034], ["F", "8j", 0.0564, 0.3133, 0.7198]], "relaxed_in": "r²SCAN", "starting_structure": "a calculated one from the Alexandria database"}, "ground_state": {"method": "r²SCAN", "program": "dft", "energy_above_hull_meV_per_atom": 0, "magnetic_order": "antiferromagnetic"}, "notes_on_the_results": {"notes": ["Every transition is moved up by 0.53 eV, which makes the least direct gap 0.91 eV, as in HSE06. The band gap in HSE06 is 0.87 eV, and without phonons nothing is absorbed between the two.", "The transition across r²SCAN's least direct gap is weak: its Kane energy 2|p|²/m is 0.08 eV, as a mean over polarisations. That is summed over the 2 transitions within about 0.03 eV of the lowest. No transition at that point up to 3.0 eV higher has a mean Kane energy of 1 eV.", "Some polarisation reaches 1 per μm at 0.91 eV, and at 1.10 eV all of them do, a spread of 0.18 eV. The first polarisation lies at 8° from a and the last perpendicular to the ab plane, 84° apart.", "Up to 8 eV, the mean ε₂, smoothed by 0.1 eV, has 6 peaks, of which the lowest in energy and the most prominent are 3.7 at 1.3 eV, 4.5 at 5.3 eV, 4.4 at 6.3 eV and 5.0 at 7.7 eV.", "Light of 589 nm lies above the direct gap, so the index there is the real part of a complex one, which we haven't tested and which can change fast with the wavelength. The mean index rises by 0.2628 from 656 to 486 nm, for an Abbe number of 3.8, which doesn't count, since the crystal absorbs at or near those wavelengths.", "Sunlight (AM1.5G) offers 52.1 mA/cm² above the band gap of 0.87 eV, of which a film 500 nm thick on a mirror, with no reflection at its front, absorbs 50.7. With only the radiative loss of a perfect absorber with that gap, a film's efficiency would be 27.1%. That is as uncertain as the absorption near the edge.", "The shift exceeds the gap that it corrects, so the strength of the absorption near the edge is uncertain. Where that absorption is strong, the index is uncertain too, even at long wavelengths. In a magnet one shift for all transitions is crude, and those within an ion's own shell, which colour many such crystals, are missing. If p, d or f levels of I form a band edge, spin–orbit coupling mixes them, which can brighten a weak or forbidden transition, though not one that parity forbids, and can shrink the spread between polarisations.", "The remaining notes are on the crystal's structure and ground state.", "The ground state's band edges weren't searched for again with spin–orbit coupling, so its gap with that may be too wide.", "Without a U, the gap in r²SCAN of a compound with moments on an open d shell can be several times too narrow."]}, "run_times": {"this_property": ["HSE06 single point with band energies (24 atoms, 3×3×3 k-mesh, bands at 6 k-points, spin-polarised): 86 s on 32 vCPUs (Intel Xeon).", "PBEsol+U single point (24 atoms, 8 k-points, spin-polarised): 19 s on 4 vCPUs (Intel Xeon).", "HSE06 single point (24 atoms, 3×3×3 k-mesh, spin-polarised): 88 s on 16 vCPUs (Intel Xeon).", "r²SCAN single point with independent-particle optics (24 atoms, 96 k-points, 48-point k-mesh for the optics, 253 bands, k·p interpolation between the k-points, spin-polarised): 1.9 min on 16 vCPUs (Intel Xeon).", "r²SCAN single point with independent-particle optics (24 atoms, 96 k-points, 1 k-point for the optics, 40 empty bands, spin-polarised): 58 s on 16 vCPUs (Intel Xeon).", "Together these used 1.9 vCPU-hours."]}}